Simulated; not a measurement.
{"material": "amorphous SiO₂/largely crystalline HfO₂ with an oxide layer of 75% B and 25% Sm", "family": "dipole layers between amorphous silica and largely crystalline hafnia", "design": {"dopant": "Sm", "codopant": "B", "share": 75}, "added_cations_1e14_per_cm2": {"B": 5.44, "Sm": 1.81}, "method": "Learned potentials made this structure. NEP89 quenched the two films, and PET-MAD relaxed them, and then, with every mass set to 25 u, melted the middle of the stack at 5000 K, held it at 3200 K for 4.5 ps, cooled it to 1400 K in 9 ps and then to 100 K, and relaxed it. r²SCAN in our DFT code at 500 eV (PAW, Γ point, dipole correction) then relaxed it for up to 12 steps, towards 0.12 eV/Å. Atoms tagged 0 stayed where the potentials put them, and those tagged 2 moved as one body. The undoped stacks' and crystalline oxides' values were calculated beforehand in our DFT code, with the same PAW files. A threshold shift is the vacuum step of a blank, which is the same stack with a layer of HfO₂, less this stack's. The learned potential is poor for open 4f shells, so it melted Y in place of Sm, and only the DFT relaxation tells the two apart. There Sm is trivalent, with its 4f electrons held in the core, so their levels are left out of the gap.", "check_against_measurements": "This method missed its check: for six elements, differences between mean shifts were 0.32 V off, where 0.25 was allowed and predicting no change gives 0.44. That supports a large change's direction, and not its size. The other quantities are unchecked. No measured shift was compared for B. No measured shift was compared for Sm.", "limits": "There is no silicon channel, gate metal or fixed charge, and the layer was put at the interface by hand. The potentials have no explicit long-range electrostatics. PET-MAD's energies favour large dipoles more than r²SCAN's do, so it probably exaggerates differences between layers. The slab's free faces can set its gap. The melt's height is fixed by an assumed volume for each oxide, which the added thickness mostly repeats.", "note": "This is one small glass. Its step scatters from glass to glass by 0.6 to 1.2 V, depending on the layer, so only the mean of many is a prediction. A state's shares are as our DFT code divides it among the atoms, and another division would give other shares.", "caution": "Some of these results are doubtful; see the notes after them.", "zero_of_the_shifts": "The blank only adds HfO₂ to HfO₂, which should shift nothing, yet its vacuum step lies 0.26 ± 0.05 V from that of the stack with no layer, for an unknown cause. So the zero of these shifts is unsure by about that much, and those from the blank were mostly more negative than the measured ones. This layer's mean shift is negative from the blank and positive from the stack with no layer, so the calculation doesn't show which way it moves a threshold.", "threshold_shift_of_all_cells_V": {"mean": -0.208, "standard_error": 0.078, "cells": 127, "mean_from_the_stack_with_no_layer": 0.052}, "r2SCAN": {"vacuum_step_hafnia_less_silica_eV": -0.887, "slab_gap_eV": 3.904, "highest_filled_state_shares": {"O": 0.95, "Si": 0.01, "Hf": 0.04, "B": 0.0, "Sm": 0.0}, "lowest_empty_state_shares": {"O": 0.4, "Si": 0.0, "Hf": 0.6, "B": 0.0, "Sm": 0.0}, "threshold_shift_V": 0.34, "largest_force_left_eV_per_angstrom": 0.111, "dopants": {"B": {"effective_coordination_number": 2.9, "oxygen_bond_angstrom": 1.364, "share_of_its_oxygens_on_Si": 0.33, "share_of_its_oxygens_on_Hf": 0.67}, "Sm": {"effective_coordination_number": 4.24, "oxygen_bond_angstrom": 2.255, "share_of_its_oxygens_on_Si": 0.38, "share_of_its_oxygens_on_Hf": 0.5}}, "Si_O_Si_bridges": 41, "oxygens_on_one_Si": 14, "O_O_bonds": 0}, "structure_from_the_learned_potentials": {"cell_angstrom": [10.5, 10.5, 29.0], "elements": "O O Si Si O O O O O Si O O O Si Si Si O O Si O Si O O Si O Si O Si O O O O O O O Si Si O Si O Si Si Si O O O Si Si O Si O O O O Si O O Si O O O O O O Si O O O O O Si O Hf O O O O Hf Hf Hf O O O O O Hf O Hf O Hf O O O O Hf Hf O O Hf O O O Hf Hf Hf O O O O Hf O O Hf O O Hf Hf O O O O O O O O Hf O Hf O O O O Hf O O O Hf Hf O Hf O O Hf O B O O B O O O O B O O O B Sm O B O Sm O B", "tags": "01011100010100111110101100111011011000000010000101000001101110110101001122121222111121212111222212121112122211222112112212211112111212212221121211111111111111111111", "positions_angstrom": [[4.548, 9.423, 6.39], [9.868, 3.532, 9.385], [1.286, 8.733, 8.999], [0.374, 2.36, 9.94], [5.414, 0.288, 12.554], [3.877, 10.426, 9.857], [8.358, 1.677, 8.56], [8.595, 7.397, 7.853], [8.01, 4.345, 7.665], [4.689, 6.872, 10.306], [7.079, 8.586, 5.9], [10.129, 1.491, 11.042], [4.397, 6.359, 8.777], [4.321, 5.8, 7.28], [3.532, 5.602, 12.702], [3.98, 7.361, 15.1], [8.693, 8.289, 10.354], [8.02, 6.518, 12.23], [8.611, 5.192, 11.375], [0.946, 1.65, 8.542], [9.356, 7.231, 9.278], [2.76, 8.645, 8.311], [5.988, 1.406, 9.806], [4.005, 1.057, 12.524], [8.089, 6.135, 5.674], [7.242, 4.876, 6.32], [7.546, 0.676, 13.433], [4.356, 1.459, 9.772], [3.898, 4.336, 13.619], [6.336, 0.711, 5.418], [6.221, 7.387, 10.457], [3.703, 8.051, 10.855], [6.229, 2.314, 7.457], [1.973, 5.403, 12.304], [2.948, 10.337, 12.318], [0.662, 1.818, 6.931], [0.393, 9.435, 6.324], [3.767, 2.085, 8.392], [6.037, 2.273, 5.86], [2.039, 2.406, 6.355], [8.977, 3.139, 8.129], [6.831, 1.205, 8.458], [3.043, 9.523, 10.906], [0.237, 0.528, 6.025], [6.647, 10.227, 7.837], [4.456, 2.57, 5.719], [3.451, 2.866, 6.974], [9.89, 0.135, 16.375], [1.895, 8.942, 5.882], [1.045, 4.11, 12.122], [9.952, 2.892, 6.846], [6.951, 3.549, 5.348], [3.434, 4.455, 7.256], [9.718, 8.455, 5.731], [8.378, 7.651, 6.266], [3.963, 2.078, 11.236], [1.424, 3.359, 10.739], [3.227, 8.516, 6.737], [1.001, 3.045, 13.341], [9.986, 4.764, 12.279], [3.644, 6.948, 13.569], [3.613, 6.975, 6.41], [3.607, 1.996, 13.831], [4.434, 5.658, 11.357], [6.135, 9.835, 6.339], [8.969, 5.8, 9.931], [0.512, 7.299, 9.175], [1.504, 8.81, 17.981], [0.296, 9.447, 7.937], [5.799, 5.492, 6.714], [7.478, 7.87, 11.375], [1.498, 9.419, 10.424], [1.602, 0.095, 22.122], [5.437, 8.849, 21.643], [9.572, 7.414, 18.814], [0.234, 0.099, 23.595], [1.34, 7.102, 19.965], [9.44, 1.844, 23.222], [1.602, 7.095, 22.121], [9.44, 8.843, 23.225], [1.578, 10.5, 20.024], [7.056, 8.587, 17.8], [7.596, 6.192, 15.993], [9.624, 9.044, 16.093], [5.482, 7.098, 23.601], [8.631, 7.671, 17.065], [8.294, 0.094, 23.651], [5.428, 5.286, 19.421], [2.714, 1.845, 21.839], [0.05, 5.548, 19.573], [1.122, 3.767, 19.887], [6.383, 2.208, 17.441], [0.235, 7.098, 23.596], [8.294, 3.595, 23.65], [4.187, 8.843, 23.226], [6.851, 7.095, 22.127], [8.896, 2.642, 19.076], [0.187, 5.351, 21.638], [2.659, 0.008, 18.147], [7.962, 1.845, 21.839], [4.131, 8.951, 15.12], [5.9, 5.58, 17.538], [1.698, 2.468, 15.144], [1.602, 3.595, 22.122], [5.82, 8.933, 19.303], [8.294, 7.094, 23.652], [5.483, 0.097, 23.6], [7.963, 5.346, 21.838], [5.661, 3.058, 14.555], [5.806, 1.782, 19.229], [7.965, 8.844, 21.839], [5.483, 3.597, 23.601], [4.186, 5.344, 23.227], [4.45, 0.344, 18.926], [8.341, 3.128, 14.569], [4.187, 1.844, 23.228], [6.888, 1.744, 15.574], [4.069, 8.399, 18.448], [0.188, 8.849, 21.639], [5.436, 5.35, 21.644], [4.412, 3.313, 19.275], [0.234, 3.596, 23.594], [3.042, 3.596, 23.65], [3.494, 5.595, 19.01], [0.495, 0.965, 15.481], [0.011, 1.573, 19.511], [6.903, 3.688, 19.876], [6.852, 0.094, 22.128], [6.724, 0.116, 20.008], [6.313, 7.05, 19.993], [2.904, 3.396, 16.405], [3.042, 0.094, 23.65], [2.615, 7.167, 18.06], [0.187, 1.85, 21.637], [2.716, 8.845, 21.835], [9.448, 0.03, 20.125], [9.438, 5.345, 23.224], [6.851, 3.595, 22.127], [5.436, 1.85, 21.643], [2.681, 3.686, 18.335], [8.71, 4.989, 19.04], [3.041, 7.095, 23.649], [0.086, 9.061, 19.534], [2.714, 5.345, 21.837], [4.318, 10.218, 15.636], [5.39, 6.634, 15.434], [1.821, 1.865, 18.318], [0.44, 5.215, 16.53], [10.455, 0.197, 17.91], [1.155, 5.29, 17.752], [7.081, 9.088, 12.345], [3.23, 0.33, 16.253], [4.479, 3.188, 14.041], [0.423, 4.118, 15.718], [8.49, 0.855, 16.257], [5.515, 0.302, 15.49], [6.242, 6.113, 16.342], [8.996, 5.058, 14.613], [10.104, 6.231, 16.217], [6.69, 10.346, 12.804], [2.861, 6.843, 16.138], [8.775, 2.235, 12.566], [7.745, 3.881, 11.542], [8.204, 3.763, 19.285]]}, "structure_after_r2SCAN": {"cell_angstrom": [10.5, 10.5, 29.0], "elements": "O O Si Si O O O O O Si O O O Si Si Si O O Si O Si O O Si O Si O Si O O O O O O O Si Si O Si O Si Si Si O O O Si Si O Si O O O O Si O O Si O O O O O O Si O O O O O Si O Hf O O O O Hf Hf Hf O O O O O Hf O Hf O Hf O O O O Hf Hf O O Hf O O O Hf Hf Hf O O O O Hf O O Hf O O Hf Hf O O O O O O O O Hf O Hf O O O O Hf O O O Hf Hf O Hf O O Hf O B O O B O O O O B O O O B Sm O B O Sm O B", "tags": "01011100010100111110101100111011011000000010000101000001101110110101001122121222111121212111222212121112122211222112112212211112111212212221121211111111111111111111", "positions_angstrom": [[4.548, 9.423, 6.39], [9.881, 3.508, 9.392], [1.286, 8.733, 8.999], [0.46, 2.389, 9.919], [5.588, 0.29, 12.524], [3.901, 10.386, 9.829], [8.358, 1.677, 8.56], [8.595, 7.397, 7.853], [8.01, 4.345, 7.665], [4.765, 6.82, 10.294], [7.079, 8.586, 5.9], [10.346, 1.462, 11.036], [4.397, 6.359, 8.777], [4.321, 5.8, 7.28], [3.763, 5.482, 12.677], [4.489, 7.283, 14.988], [8.729, 8.298, 10.34], [8.135, 6.492, 12.184], [8.696, 5.187, 11.309], [0.946, 1.65, 8.542], [9.368, 7.238, 9.263], [2.76, 8.645, 8.311], [5.991, 1.4, 9.802], [4.14, 0.958, 12.504], [8.089, 6.135, 5.674], [7.242, 4.876, 6.32], [7.744, 0.544, 13.421], [4.357, 1.428, 9.76], [4.14, 4.192, 13.562], [6.336, 0.711, 5.418], [6.292, 7.346, 10.431], [3.771, 7.985, 10.847], [6.229, 2.314, 7.457], [2.176, 5.377, 12.326], [3.101, 10.225, 12.329], [0.662, 1.818, 6.931], [0.393, 9.435, 6.324], [3.767, 2.085, 8.392], [6.037, 2.273, 5.86], [2.039, 2.406, 6.355], [8.977, 3.139, 8.129], [6.831, 1.205, 8.458], [3.106, 9.453, 10.893], [0.237, 0.528, 6.025], [6.647, 10.227, 7.837], [4.456, 2.57, 5.719], [3.451, 2.866, 6.974], [10.408, 0.127, 16.317], [1.895, 8.942, 5.882], [1.2, 4.132, 12.045], [9.952, 2.892, 6.846], [6.951, 3.549, 5.348], [3.434, 4.455, 7.256], [9.718, 8.455, 5.731], [8.378, 7.651, 6.266], [3.982, 2.005, 11.242], [1.54, 3.415, 10.639], [3.227, 8.516, 6.737], [1.156, 3.127, 13.309], [10.142, 4.789, 12.123], [3.998, 6.82, 13.517], [3.613, 6.975, 6.41], [3.825, 1.889, 13.832], [4.576, 5.546, 11.283], [6.135, 9.835, 6.339], [8.989, 5.793, 9.856], [0.512, 7.299, 9.175], [2.072, 8.829, 17.922], [0.296, 9.447, 7.937], [5.799, 5.492, 6.714], [7.541, 7.821, 11.367], [1.548, 9.372, 10.441], [2.282, 0.099, 22.028], [6.117, 8.853, 21.549], [10.155, 7.422, 18.781], [0.914, 0.103, 23.501], [1.972, 7.088, 19.876], [10.119, 1.848, 23.128], [2.281, 7.099, 22.027], [10.119, 8.847, 23.131], [2.198, 10.488, 19.942], [7.652, 8.614, 17.744], [8.128, 6.306, 15.863], [10.177, 9.036, 16.023], [6.162, 7.102, 23.507], [9.208, 7.674, 17.016], [8.974, 0.098, 23.557], [6.047, 5.293, 19.32], [3.394, 1.849, 21.745], [0.645, 5.566, 19.505], [1.758, 3.773, 19.797], [6.963, 2.245, 17.392], [0.915, 7.102, 23.502], [8.974, 3.599, 23.555], [4.866, 8.847, 23.132], [7.531, 7.099, 22.033], [9.516, 2.635, 18.978], [0.867, 5.355, 21.544], [3.318, -0.039, 18.116], [8.642, 1.849, 21.745], [4.753, 8.857, 14.898], [6.51, 5.589, 17.429], [2.066, 2.538, 15.061], [2.282, 3.599, 22.028], [6.424, 8.957, 19.241], [8.973, 7.098, 23.558], [6.162, 0.101, 23.506], [8.643, 5.35, 21.744], [5.965, 2.871, 14.428], [6.436, 1.787, 19.196], [8.645, 8.848, 21.745], [6.163, 3.601, 23.507], [4.866, 5.348, 23.133], [5.11, 0.337, 18.893], [8.646, 3.136, 14.521], [4.867, 1.848, 23.134], [7.336, 1.699, 15.541], [4.642, 8.44, 18.391], [0.867, 8.853, 21.545], [6.116, 5.354, 21.55], [5.018, 3.302, 19.191], [0.914, 3.6, 23.5], [3.721, 3.6, 23.555], [4.123, 5.593, 18.894], [1.056, 0.938, 15.456], [0.635, 1.583, 19.439], [7.544, 3.71, 19.778], [7.531, 0.098, 22.034], [7.388, 0.115, 19.92], [6.925, 7.051, 19.894], [3.38, 3.356, 16.3], [3.722, 0.098, 23.556], [3.196, 7.188, 18.021], [0.867, 1.854, 21.543], [3.395, 8.849, 21.741], [10.092, 0.064, 20.15], [10.118, 5.349, 23.13], [7.53, 3.599, 22.033], [6.115, 1.854, 21.549], [3.279, 3.665, 18.25], [9.342, 4.977, 18.852], [3.721, 7.099, 23.555], [0.669, 9.085, 19.47], [3.394, 5.349, 21.743], [4.891, 10.055, 15.579], [5.878, 6.493, 15.28], [2.446, 1.822, 18.25], [0.962, 5.227, 16.538], [10.898, 0.2, 17.872], [1.745, 5.296, 17.7], [7.13, 8.987, 12.377], [3.798, 0.088, 16.215], [4.765, 3.055, 13.99], [0.848, 4.086, 15.783], [9.02, 0.851, 16.072], [6.077, 0.171, 15.563], [6.786, 6.122, 16.215], [9.532, 5.046, 14.544], [10.672, 6.26, 16.2], [6.827, 10.264, 12.82], [3.403, 6.868, 16.097], [8.838, 2.195, 12.464], [7.816, 3.892, 11.459], [8.827, 3.763, 19.15]]}, "notes_on_the_results": {"known_limit": "Where our DFT code holds a lanthanide's 4f shell in the core, it uses pslibrary's PAW files with an added f projector. That projector was set by agreement with VASP, so a repeat in VASP isn't wholly independent. "}, "run_times": ["melt and quench of 2 cells with the learned potential PET-MAD, 64 runs (164 atoms): 2,184 to 7,458 s each on 4 vCPUs (AMD EPYC, Intel Xeon).", "r²SCAN relaxation in our DFT code, 128 runs (164 atoms): 127 to 865 s each on 16 vCPUs (AMD EPYC, Intel Xeon).", "HSE06 single point in our DFT code, 4 runs (164 atoms): 640 to 742 s each on 16 vCPUs (AMD EPYC, Intel Xeon)."]}